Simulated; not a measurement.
{"formula": "Y2Ti2O7", "space_group": "Fd-3m", "property": "the optical frequencies, with the atoms that move in each", "method": {"name": "lattice dynamics at Γ, starting from the crystal as relaxed in revPBE+D3", "program": "our DFT code", "run_in": "revPBE+D3", "as_run": ["Our DFT code calculated the vibrations at Γ by perturbation theory in revPBE+D3, for the relaxed crystal."], "in_general": "The harmonic frequencies at the zone centre of the primitive cell are calculated in the ground state's own method and magnetic order, for a metal or an insulator. They leave out the longitudinal shift, anharmonicity and the rest of the zone, so they can't show that a crystal is stable. Against 15 or more crystals' measurements, r²SCAN's and HSE06's highest frequency was typically 2 or 3% off, more if soft. Our DFT code gives the force constants, or VASP the forces on displaced atoms, from which our own scripts take them. The scripts impose the crystal's symmetry and the acoustic sum rule, and find the modes."}, "notes": ["Our DFT code calculated the vibrations at Γ by perturbation theory in revPBE+D3, for the relaxed crystal."], "caution": "Some of these results are doubtful; see the notes after them.", "structure": {"origin_choice": 2, "cell": {"a": 10.095}, "sites": [["Y", "16c", 0, 0, 0], ["Ti", "16d", 0.5, 0.5, 0.5], ["O", "8a", 0.125, 0.125, 0.125], ["O", "48f", 0.4198, 0.125, 0.125]], "relaxed_in": "revPBE+D3", "starting_structure": "a measured one from the Crystallography Open Database"}, "values": {"lowest_optical_vibration_at_Γ_in_cm⁻¹": -27, "highest_vibration_at_Γ_without_the_longitudinal_shift_in_cm⁻¹": 772}, "notes_on_the_results": {"notes": ["Optical vibrations at Γ in cm⁻¹, each with the element that has the largest share of its kinetic energy: 27i (×3, 87% Ti), 23i (×3, 79% Ti), 42 (×3, 87% Y), 90 (×2, 93% Y), 120 (×3, 62% Y), 172 (×2, 79% O), 176 (×3, 60% O), 236 (×3, 73% O), 255 (×3, 100% O), 288 (×3, 100% O), 292 (52% O), 298 (×3, 100% O), 317 (×2, 100% O), 364 (×3, 60% Ti), 389 (90% Ti), 398 (49% Y), 435 (×3, 100% O), 436 (×3, 86% O), 474 (×2, 74% Ti), 498 (100% O), 530 (×3, 71% O), 538 (×3, 100% O), 562 (×3, 100% O), 578 (×3, 100% O), 772 (×3, 100% O). In a polar crystal these are the transverse frequencies.", "An imaginary frequency means that in revPBE+D3 the crystal would distort along that vibration. Moving the atoms along the vibration at 27i cm⁻¹ would lower the space group to I-42d, R32 or Ima2, or further, depending on how its components are combined.", "With an imaginary vibration, no element's frequency in step with its copies is given, nor the root mean square of all."], "on_the_method": {"caveats": ["An imaginary frequency means that in revPBE+D3 the crystal would distort along that vibration."]}}, "run_times": {"this_calculation": ["Our DFT code, revPBE+D3 DFPT Γ-point phonons with their ground state (22 atoms, 4×4×4 k-mesh): 75 s on 16 vCPUs (AMD EPYC)."]}}